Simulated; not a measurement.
{"formula": "Co4Ni8Pt", "space_group": "C2/m", "property": "relaxed structure and formation energy", "method": {"name": "r²SCAN", "program": "dft", "known_error": "On magnetic metals in our tests, it missed measured formation enthalpies by 0.08 eV per atom and volumes by 2% on average. Its competing phases and elements may have used any of our builds. Put on one zero, their energies agreed within 0.13 meV per atom in nine of ten, but about one magnetic run in fifty ended in another state."}, "notes": ["A learned potential took the relaxation's first steps, and DFT finished it. No distortion of lower symmetry was looked for, except any that an order of spins or orbitals brings, so the crystal may be unstable against one.", "The values with spin–orbit coupling rest on a further run, with no atom moved and the spins started along c. All the others leave it out.", "The hull is built from a list of measured and predicted phases of these elements, in the same method. Most of those were relaxed by a learned potential and then loosely by DFT, which in a few left the potential's cell as it was.", "In our tests the cohesive energies of 22 transition metals missed by 0.4 eV per atom on average, and a compound carries its elements' errors in proportion.", "The states at the Fermi level are averaged over about 0.1 eV.", "A label such as Co1 counts that element's sites, in the structure's order.", "The formation energy is relative to ferromagnetic fcc Co (lower in r²SCAN than its usual form), ferromagnetic fcc Ni and fcc Pt.", "Our list of phases has no other structure of this formula, so none was compared.", "r²SCAN puts the magnetic metals Cr, Fe and Co too low in energy beside many of their compounds, so one that has been made can seem unstable, most of all where that element is among its competing phases. In our tests, the formation energies of CoSb, Co₂P, Zr₂Co, HfCo₂, FeGe, FeSi and Cr₃Si lay about 0.1 to 0.2 eV per atom above measured ones, but those of Pt's alloys with Cr or Fe (CrPt₃, FePt, FePt₃ and Fe₃Pt) lay about as far below.", "r²SCAN can give a metal moments that are too large, or that the real one lacks, and can choose the wrong order."], "values": {"formation_energy_eV_per_atom": -0.01, "energy_above_hull_meV_per_atom": 34, "cohesive_energy_eV_per_atom": 4.76, "band_gap_eV": 0.0, "states_at_fermi_level_per_eV_per_atom": 0.97, "unenhanced_sommerfeld_coefficient_mJ_per_K2_per_mol_of_atoms": 2.28, "density_g_per_cm3": 10.44, "volume_Å3_per_atom": 11.02, "magnetic_order": "ferromagnetic", "kind_of_order_is_decided_in_this_method": true, "net_moment_μB_per_formula_unit": 13.77, "formation_energy_with_spin_orbit_eV_per_atom": -0.01, "band_gap_with_spin_orbit_eV": 0.0, "states_at_fermi_level_with_spin_orbit_per_eV_per_atom": 0.97, "dimensions_of_bonding": 3, "is_polar": false, "nearest_neighbours_Å": {"Co–Ni": 2.44, "Ni–Pt": 2.52}, "neighbours": {"Co1": "9 Ni at 2.44 to 2.50 Å and 3 Co (2 at 2.46 and 1 at 2.51 Å) [cuboctahedron]", "Co2": "10 Ni at 2.45 to 2.69 Å and 2 Pt at 2.56 Å [cuboctahedron]", "Ni1": "4 Co (1 at 2.46, 1 at 2.47 and 2 at 2.50 Å), 7 Ni (4 at 2.47, 2 at 2.49 and 1 at 2.51 Å) and 1 Pt at 2.59 Å [cuboctahedron]", "Ni2": "5 Co (1 at 2.44, 2 at 2.47 and 2 at 2.48 Å) and 7 Ni (5 at 2.47, 1 at 2.50 and 1 at 2.51 Å) [cuboctahedron]", "Ni3": "4 Co (2 at 2.46, 1 at 2.54 and 1 at 2.69 Å), 5 Ni (1 at 2.47, 2 at 2.49 and 2 at 2.61 Å) and 3 Pt (1 at 2.52 and 2 at 2.53 Å) [cuboctahedron]", "Ni4": "6 Co at 2.45 to 2.50 Å and 6 Ni (4 at 2.47, 1 at 2.48 and 1 at 2.50 Å) [cuboctahedron]", "Pt": "8 Ni (2 at 2.52, 4 at 2.53 and 2 at 2.59 Å) and 4 Co at 2.56 Å [cuboctahedron]"}, "shortest_distances_of_other_pairs_Å": {"Pt–Pt": 3.5}, "lowest_mixture_of_other_formulas": [{"formula": "CoNi8", "space_group": "I4/mmm", "share_of_atoms": 0.494, "formation_energy_eV_per_atom": -0.007, "structure_is_from": "Alexandria"}, {"formula": "Co2NiPt", "space_group": "Cmcm", "share_of_atoms": 0.308, "formation_energy_eV_per_atom": -0.117, "structure_is_from": "our own calculations"}, {"formula": "CoNi", "space_group": "Pmma", "share_of_atoms": 0.198, "formation_energy_eV_per_atom": -0.024, "structure_is_from": "our own calculations"}], "energy_above_that_mixture_meV_per_atom": 34}, "structure": {"cell": {"a": 7.892, "b": 3.502, "c": 10.391, "beta": 93.87}, "sites": [["Co", "4i", 0.1549, 0, 0.5368], ["Co", "4i", 0.3821, 0, 0.8376], ["Ni", "4i", 0.0791, 0, 0.7621], ["Ni", "4i", 0.2301, 0, 0.3133], ["Ni", "4i", 0.3056, 0, 0.0862], ["Ni", "4i", 0.4614, 0, 0.6136], ["Pt", "2a", 0, 0, 0]], "relaxed_in": "r²SCAN", "before_relaxation": {"source": "a calculated one from the Alexandria database", "space_group": "C2/m", "cell": {"a": 7.968, "b": 3.558, "c": 10.412, "beta": 94.28}, "sites": [["Co", "4i", 0.1535, 0, 0.5363], ["Co", "4i", 0.3806, 0, 0.8374], ["Ni", "4i", 0.077, 0, 0.7623], ["Ni", "4i", 0.232, 0, 0.3133], ["Ni", "4i", 0.3069, 0, 0.0848], ["Ni", "4i", 0.4593, 0, 0.6132], ["Pt", "2a", 0, 0, 0]]}}, "run_times": {"relaxation_and_ground_state": ["The learned potential PET-OMat, first guess at the structure, which DFT may not use (13 atoms): 7 s on 4 vCPUs (Intel Xeon).", "r²SCAN single point, 2 runs (13 atoms): 38 s (80 k-points, spin-polarised) and 48 s (300 k-points, light settings) on 4 vCPUs (Intel Xeon).", "r²SCAN single point, 53 runs (spin-polarised): from 11 s (13 atoms, 300 k-points, light settings) to 2.2 min (26 atoms, 192 k-points, light settings) on 16 vCPUs, summing to 36 min.", "r²SCAN relaxation, 5 runs (spin-polarised): from 45 s (13 atoms, 288 k-points, 6 steps) to 1.9 min (13 atoms, 784 k-points, 4 steps) on 16 vCPUs, summing to 7.1 min.", "r²SCAN single point, 2 runs (13 atoms, 300 k-points, spin-polarised, light settings): 2.0 to 8.4 min each on 16 vCPUs.", "r²SCAN single point with band energies, 2 runs (13 atoms, 784 k-points, bands at 216 k-points, spin-polarised): 38 to 51 s each on 16 vCPUs (AMD EPYC).", "r²SCAN single point with density of states (13 atoms, 144 k-points, 1,152-point k-mesh for the density of states, spin-polarised): 55 s on 16 vCPUs (Intel Xeon).", "r²SCAN+SOC single point with density of states (13 atoms, 144 k-points, 1,152-point k-mesh for the density of states): 94 s on 16 vCPUs (AMD EPYC).", "Together these used 15 vCPU-hours."]}}